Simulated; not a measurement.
{"formula": "Cu3N", "space_group": "Pm-3m", "property": "the optical frequencies, with the atoms that move in each", "method": {"name": "lattice dynamics at Γ, starting from the crystal as relaxed in BEEF-vdW", "program": "VASP 6.6.1", "run_in": "BEEF-vdW", "as_run": ["VASP calculated the vibrations at Γ from displacements in BEEF-vdW, for the relaxed crystal."], "in_general": "The harmonic frequencies at the zone centre of the primitive cell are calculated in the ground state's own method and magnetic order, for a metal or an insulator. They leave out the longitudinal shift, anharmonicity and the rest of the zone, so they can't show that a crystal is stable. Against 15 or more crystals' measurements, r²SCAN's and HSE06's highest frequency was typically 2 or 3% off, more if soft. Our DFT code gives the force constants, or VASP the forces on displaced atoms, from which our own scripts take them. The scripts impose the crystal's symmetry and the acoustic sum rule, and find the modes."}, "notes": ["VASP calculated the vibrations at Γ from displacements in BEEF-vdW, for the relaxed crystal."], "structure": {"cell": {"a": 3.862}, "sites": [["Cu", "3c", 0, 0.5, 0.5], ["N", "1b", 0.5, 0.5, 0.5]], "relaxed_in": "BEEF-vdW", "starting_structure": "a measured one from the Crystallography Open Database"}, "values": {"lowest_optical_vibration_at_Γ_in_cm⁻¹": 84, "highest_vibration_at_Γ_without_the_longitudinal_shift_in_cm⁻¹": 601}, "notes_on_the_results": {"notes": ["Optical vibrations at Γ in cm⁻¹, each with the element that has the largest share of its kinetic energy: 84 (×3, 100% Cu), 139 (×3, 89% Cu), 601 (×3, 82% N). In a polar crystal these are the transverse frequencies.", "Each element's frequency in cm⁻¹, if one of its atoms moved in every primitive cell, all in step, with the other atoms held, as a root mean square over sites and directions: Cu 173 and N 545. That leaves out the forces between an atom and its own copies, the nearest 3.9 Å away, so an atom that moved alone could be far faster. The root mean square of all the frequencies at Γ, with the three acoustic ones as zero, is 311 cm⁻¹."]}, "run_times": {"this_calculation": ["VASP, BEEF-vdW forces in one displaced cell for Γ phonons, 6 runs (4 atoms, 500 k-points): 26 to 46 s each on 16 vCPUs, summing to 3.9 min."]}}